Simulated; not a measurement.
{"formula": "VPd5P", "space_group": "P4/mmm", "property": "plasma frequency and Fermi velocity", "method": {"name": "r²SCAN", "program": "The DFT code and BoltzTraP2 26.3.1", "known_error": "In our tests on 28 metals, its plasma frequencies missed the measured ones by 13% in the median and were mostly too high, most of all in the magnets Fe and FeSn, at 1.7 and 2.6 times the measured."}, "notes": ["BoltzTraP2 interpolated the bands from 192 irreducible k-points. The sums over the Fermi surface are at 300 K, without spin–orbit coupling. The plasma frequency is Drude's, unscreened. All electrons are taken to have one mean free path λ, which isn't calculated. Correlations that make electrons heavier are left out.", "These are the figures of the magnetic order that is given, and can change much with that order.", "The remaining notes are on the crystal's structure and ground state.", "r²SCAN can give a metal moments that are too large, or that the real one lacks, and can choose the wrong order."], "structure": {"cell": {"a": 3.898, "c": 6.835}, "sites": [["V", "1a", 0, 0, 0], ["Pd", "1c", 0.5, 0.5, 0], ["Pd", "4i", 0, 0.5, 0.2909], ["P", "1d", 0.5, 0.5, 0.5]], "relaxed_in": "r²SCAN", "starting_structure": "a calculated one from the Alexandria database"}, "values": {"plasma_frequency_eV": 3.2, "rms_fermi_velocity_1e5_m_per_s": 3.71, "resistivity_times_mean_free_path_1e-16_ohm_m2": 20.6, "lowest_plasma_frequency_eV": 3.19, "highest_plasma_frequency_eV": 3.23, "resistivity_times_mean_free_path_along_best_axis_1e-16_ohm_m2": 19.4, "resistivity_times_mean_free_path_along_worst_axis_1e-16_ohm_m2": 23.5, "spin_polarisation_of_current_percent": -5}, "ground_state": {"method": "r²SCAN", "program": "dft", "energy_above_hull_meV_per_atom": 0, "magnetic_order": "ferromagnetic"}, "notes_on_the_results": {"notes": ["The plasma frequency is 3.19 eV in the ab plane and 3.23 along c, with a root mean square of 3.20.", "The resistivity times λ is 19.4 × 10⁻¹⁶ Ω m² in the ab plane and 23.5 along c, with a harmonic mean of 20.6.", "The mean plasma frequency is 2.20 eV for the majority spin and 2.33 eV for the minority spin, which add in squares. In these sums the two spins have 0.33 and 0.09 states per eV and atom, with root-mean-square velocities of 2.87 and 5.85 × 10⁵ m/s. With one relaxation time, the current's spin polarisation is 5%, in favour of the minority spin."]}, "run_times": {"this_property": ["r²SCAN single point with band energies, 3 runs (7 atoms, 980 k-points, spin-polarised): from 16 s (bands at 192 k-points) to 20 s (bands at 320 k-points) on 16 vCPUs (AMD EPYC), summing to 54 s.", "BoltzTraP2, band interpolation and Boltzmann transport, 2 runs (7 atoms, 10 bands): 9 s (192 irreducible k-points) and 11 s (84 irreducible k-points) on 4 vCPUs (AMD EPYC).", "Together these used 16 vCPU-minutes."]}}